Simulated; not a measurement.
{"formula": "LaPdGa4", "space_group": "Cmcm", "property": "orbital make-up of the electronic states", "method": {"name": "r²SCAN, with Löwdin's projections of the states", "program": "our DFT code", "known_error": "In our tests on 61 crystals, our DFT code and VASP agreed within 0.05 eV on a centre and 1 point on a share nine times in ten, but another choice of orbitals often changes a share by 10 to 60% of itself, and typically moves a centre by 0.1 eV, or by 0.3 for an early metal's d and 0.7 for a metal's p."}, "notes": ["Our DFT code projects the states on free atoms' orbitals, made orthogonal by Löwdin's method, and our own script averages over energy, so counts and shares are approximate.", "A shell's centre is the mean energy of the middle 80% of its filled states, over all its element's atoms, and its marks are the means around their 10% and 90% points. Its count includes its share of the bonds, so a formally empty shell has one too.", "Energies are from the Fermi level, and states are counted down to −12 eV, or −17 for La 5d, Ga 4s and Ga 4p. A shell may have gaps between its marks, so its centre is a mean and needn't be a level. Weight in a distant band can pull a mark far out, and the centre too.", "Densities of states are of both spins, and are converged to about 5%, except beside narrow peaks and in dips. Those at the Fermi level are averaged over about 0.1 eV, so beside a steep edge they take in its tail.", "The rest of the states lies in shells that aren't named, such as most elements' outer s, or in no orbital, as between the atoms. Most metals' empty p shells aren't projected on, so their neighbours' counts and shares take in part of that weight.", "The d shell of La is wide enough to take in part of the neighbours' states, so its weight in the filled states and at the Fermi level can be too high.", "The f shell of La is empty in the free atom, so its count is mixed in from other states, and its weight in the filled states and at the Fermi level depends much on the projection."], "structure": {"cell": {"a": 4.36, "b": 15.918, "c": 6.679}, "sites": [["La", "4c", 0, 0.3829, 0.25], ["Pd", "4c", 0, 0.7221, 0.25], ["Ga", "4a", 0, 0, 0], ["Ga", "4c", 0, 0.5687, 0.25], ["Ga", "8f", 0, 0.1808, 0.0544]], "relaxed_in": "r²SCAN", "starting_structure": "a calculated one from the Alexandria database"}, "values": {"filled_shells": {"La 5d": {"electrons_per_atom": 2.3, "centre_eV": -2.75, "lower_mark_eV": -7.0, "upper_mark_eV": -0.6}, "La 4f": {"electrons_per_atom": 0.2, "centre_eV": -1.54, "lower_mark_eV": -4.9, "upper_mark_eV": -0.2}, "Pd 4d": {"electrons_per_atom": 9.2, "centre_eV": -3.97, "lower_mark_eV": -5.6, "upper_mark_eV": -2.4}, "Ga 4s": {"electrons_per_atom": 1.1, "centre_eV": -6.2, "lower_mark_eV": -9.2, "upper_mark_eV": -2.1}, "Ga 4p": {"electrons_per_atom": 1.9, "centre_eV": -3.2, "lower_mark_eV": -7.7, "upper_mark_eV": -0.7}}, "states_at_the_fermi_level_per_eV_per_atom": 0.3, "mean_states_per_eV_per_atom_in_ranges_from_the_fermi_level": {"−1.5 to 0 eV": 0.42, "−0.3 to 0 eV": 0.32, "0 to 0.3 eV": 0.29, "0 to 1.5 eV": 0.4}, "shares_at_the_fermi_level_percent": {"Ga 4p": 50, "La 5d": 21, "Ga 4s": 11, "Pd 4d": 8, "La 4f": 6, "the rest": 4}, "states_at_the_fermi_level_per_eV_per_atom_of_its_element": {"La 5d": 0.37, "La 4f": 0.1, "Pd 4d": 0.15, "Ga 4s": 0.049, "Ga 4p": 0.22}}, "ground_state": {"method": "r²SCAN", "program": "our DFT code", "energy_above_hull_meV_per_atom": 64, "magnetic_order": "none"}, "notes_on_the_results": {"notes": ["Within 1.5 eV of the Fermi level the density of states, per eV and atom and averaged over about 0.1 eV, is highest (0.60) at −1.30 eV. Within 1.5 eV of the Fermi level it is lowest (0.29) at +0.15 eV."]}, "run_times": {"this_property": ["Our DFT code, r²SCAN single point with density of states (12 atoms, 486 k-points, 2,560-point k-mesh for the density of states): 61 s on 16 vCPUs (AMD EPYC)."]}}